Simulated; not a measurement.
{"formula": "ZrNbSe4", "space_group": "P2/m", "property": "Bader charges", "method": {"name": "r²SCAN+rVV10, with Bader's analysis of the density", "program": "our DFT code", "known_error": "In our tests on over 100 crystals, our DFT code's and VASP's mean charges of an element differed by 0.01 e in the median, and by about 0.3 e at most, in perchlorates, where our DFT code's match a calculation with all the electrons."}, "notes": ["Sites are numbered by element in the order of the structure's list, and are given only where an element's atoms differ by 0.05 e or more.", "A Bader charge is not an oxidation state: in a salt it's usually smaller, and in an alloy it also counts how the atoms share the space.", "Our own script averages the atoms' charges, and gives any maximum of the density on a bond between two like atoms of a non-metal or metalloid to those atoms.", "Electrons between the atoms, as in an electride, count as an atom's unless the density has a maximum there."], "values": {"mean_charges_e": {"Zr": 1.93, "Nb": 1.67, "Se": -0.9}, "charges_of_unlike_sites_e": {"Se1": -0.87, "Se2": -0.93}, "mean_basin_volumes_Å3": {"Zr": 13.2, "Nb": 13.7, "Se": 28.7}}, "structure": {"cell": {"a": 6.306, "b": 3.622, "c": 6.208, "beta": 89.84}, "sites": [["Zr", "1a", 0, 0, 0], ["Nb", "1e", 0.5, 0.5, 0], ["Se", "2m", 0.3409, 0, 0.7416], ["Se", "2n", 0.1747, 0.5, 0.2619]], "relaxed_in": "r²SCAN+rVV10", "starting_structure": "a calculated one, made by putting other elements into a structure from the Materials Project or the Crystallography Open Database and relaxing it with the learned potential PET-OMat"}, "ground_state": {"method": "r²SCAN+rVV10", "program": "our DFT code", "energy_above_hull_meV_per_atom": 59, "magnetic_order": "none"}, "run_times": {"this_property": ["Our DFT code, r²SCAN+rVV10 single point with Bader charges (6 atoms, 576 k-points): 10 s on 16 vCPUs (Intel Xeon)."]}}